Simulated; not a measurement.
{"formula": "CsO2", "space_group": "I4/mmm", "property": "relaxed structure and ground state", "method": {"name": "RPBE", "program": "dft", "in_general": "The crystal is relaxed with density functional theory in a plane-wave PAW code, using RPBE, a GGA functional, with spin. DFT starts from a learned potential's guess (PET-MAD or PET-OMat) where that lies near the starting structure, and from the starting structure too where the guess goes far. A few collinear magnetic orders are tried wherever a moment survives, and the relaxation keeps the starting symmetry unless such an order lowers it. All this is at 0 K, for perfectly ordered crystals, without zero-point energy, spin–orbit coupling, a Hubbard U or long-range dispersion forces.", "caveats": ["The ground state's runs didn't search the filling of the open d or f shell, so a state of lower energy, perhaps with a gap, may have been missed."]}, "caution": "Some of these results are doubtful; see the notes after them.", "structure": {"cell": {"a": 4.646, "c": 7.677}, "sites": [["Cs", "2a", 0, 0, 0], ["O", "4e", 0, 0, 0.4119]], "relaxed_in": "RPBE", "starting_structure": "a calculated one from the Materials Project", "before_relaxation": {"space_group": "I4/mmm", "cell": {"a": 4.366, "c": 7.254}, "sites": [["Cs", "2a", 0, 0, 0], ["O", "4e", 0, 0, 0.4077]]}}, "values": {"volume_Å3_per_atom": 27.62, "density_g_per_cm3": 3.31, "formation_energy_eV_per_atom": -0.769, "band_gap_eV": 0.0, "magnetic_order": "ferromagnetic", "net_spin_moment_μB_per_formula_unit": 1.0, "largest_atomic_spin_moment_μB": 0.32}, "notes_on_the_results": {"notes": ["Relaxed CsO₂: space group I4/mmm, 3 atoms in the primitive cell, 27.62 Å³ per atom, 3.31 g/cm³", "Neighbours: Cs has 10 O (2 at 3.16 and 8 at 3.35 Å). O has 1 O at 1.35 Å and 5 Cs (1 at 3.16 and 4 at 3.35 Å).", "Formation energy: −0.769 eV per atom, from bcc Cs (space group Im-3m) and O₂ molecules.", "Magnetism: undecided, since the lowest states are too close to rank with confidence. One has opposed spins and no net moment, and the results here are for another, which is ferromagnetic, with a net moment of 1.00 μB per formula unit (μ₀M = 0.141 T). The moments within atomic spheres, whose radii are about 0.4 of each atom's shortest bond and so grow with it, are O 0.32 μB.", "This is the lowest state found from six collinear starts. On the structure relaxed from parallel spins, rougher runs with fewer k-points give the states these energies in meV per O, by the share of O–O pairs that are opposed: parallel, 0; half at 4.12 Å, half at 4.65 Å and half at 6.32 Å, +0.4; half at 4.12 Å, all at 4.65 Å and none at 6.32 Å, +6.5; half at 4.12 Å, half at 4.65 Å and all at 6.32 Å, +12.5. With each relaxed and with the full k-points, the best other state lies 0.7 meV per O higher. The list leaves out further states, from +31 up.", "Band gap (RPBE): none, so it is a metal. The density of states at the Fermi level, averaged over about 0.1 eV, is 1.68 per eV per atom. Its spin polarisation is 100%, in favour of the minority spin. It is a half-metal: the majority spin has a gap of 4.00 eV, with the Fermi level 0.89 eV above the gap's lower edge. But its O₂ or O₃ groups have unpaired electrons, which RPBE spreads into a band. The superoxides of K, Rb and Cs are really insulators (Kováčik et al., 2012, arXiv:1206.1423), and this crystal may well be one too."]}, "run_times": {"this_calculation": ["RPBE single point, 8 runs: from 2 s (3 atoms, 245 k-points, light settings) to 38 s (12 atoms, 64 k-points, spin-polarised, light settings) on 4 vCPUs (Intel Xeon), summing to 86 s.", "RPBE single point, 4 runs (spin-polarised): from 23 s (6 atoms, 1,728 k-points) to 54 s (12 atoms, 64 k-points, light settings) on 16 vCPUs (AMD EPYC), summing to 2.5 min.", "RPBE relaxation, 2 runs (3 atoms, spin-polarised): 10 s (432 k-points, 2 steps) and 43 s (600 k-points, 9 steps) on 4 vCPUs (Intel Xeon).", "RPBE relaxation, 8 runs (spin-polarised): from 10 s (3 atoms, 2,400 k-points, 3 steps) to 1.9 min (12 atoms, 75 k-points, 5 steps) on 16 vCPUs (AMD EPYC), summing to 5.5 min.", "RPBE single point with band energies, 2 runs (3 atoms, 3,456 k-points, spin-polarised): 24 s (bands at 13 k-points) and 35 s (bands at 219 k-points) on 4 vCPUs (Intel Xeon).", "Together these used 2.4 vCPU-hours."]}}